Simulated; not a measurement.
{"formula": "In2Se3", "space_group": "I4_1md", "property": "infrared spectrum", "method": {"name": "r²SCAN+rVV10, from the harmonic vibrations at Γ and the Born charges, with the response to a field in r²SCAN", "program": "dft", "known_error": "In our tests of r²SCAN on 200 measured infrared and Raman lines of 41 crystals, half of the frequencies were within 1.6% and nine in ten within 7%, soft ones worst, but no intensity was compared with a measurement."}, "notes": ["By symmetry, the optical modes are 5B1 + 2B2, seen in Raman spectra alone; 4A1 + 7E, seen in both Raman and infrared spectra; and 2A2, seen in neither.", "Only a few kinds of bond are examined in naming a mode's motion, so it may also stretch others.", "The lines are at their harmonic, transverse frequencies. Stability away from Γ wasn't calculated. Intensities are areas, averaged over directions and for a mole of the formula as it's written. A relative one has the largest as 100, and is null where symmetry forbids the line. Brackets give the direction of the field that is absorbed. Only the main shares of the kinetic energy are given.", "The remaining notes are on the crystal's structure and ground state.", "The gap in r²SCAN+rVV10 is typically 20 to 30% too narrow, by our tests."], "caution": "The crystal's structure or ground state is in some doubt; see the notes after the results.", "values": {"infrared_active_lines": 11, "strongest_line_cm-1": 163, "its_intensity_km_per_mol": 256, "total_intensity_km_per_mol": 730, "highest_polar_longitudinal_frequency_cm-1": 255, "lines": [{"frequency_cm-1": 30, "symmetry": "B2", "relative_intensity": null, "raman_active": true, "kinetic_energy": "In 62%, Se 38%"}, {"frequency_cm-1": 37, "symmetry": "E (⊥ c)", "relative_intensity": 0, "raman_active": true, "kinetic_energy": "Se 58%, In 42%"}, {"frequency_cm-1": 42, "symmetry": "E (⊥ c)", "relative_intensity": 4, "raman_active": true, "kinetic_energy": "Se 70%, In 30%"}, {"frequency_cm-1": 64, "symmetry": "B1", "relative_intensity": null, "raman_active": true, "kinetic_energy": "Se 56%, In 44%"}, {"frequency_cm-1": 65, "symmetry": "A2", "relative_intensity": null, "raman_active": false, "kinetic_energy": "In 72%, Se 28%"}, {"frequency_cm-1": 68, "symmetry": "E (⊥ c)", "relative_intensity": 0, "raman_active": true, "kinetic_energy": "Se 57%, In 43%"}, {"frequency_cm-1": 97, "symmetry": "A1 (∥ c)", "relative_intensity": 8, "raman_active": true, "kinetic_energy": "In 57%, Se 43%"}, {"frequency_cm-1": 132, "symmetry": "B1", "relative_intensity": null, "raman_active": true, "kinetic_energy": "Se 51%, In 49%"}, {"frequency_cm-1": 154, "symmetry": "B2", "relative_intensity": null, "raman_active": true, "kinetic_energy": "Se 62%, In 38%", "motion": "stretches In–Se"}, {"frequency_cm-1": 163, "symmetry": "E (⊥ c)", "relative_intensity": 100, "raman_active": true, "kinetic_energy": "Se 66%, In 34%", "motion": "stretches In–Se"}, {"frequency_cm-1": 164, "symmetry": "A2", "relative_intensity": null, "raman_active": false, "kinetic_energy": "Se 72%, In 28%", "motion": "stretches In–Se"}, {"frequency_cm-1": 168, "symmetry": "A1 (∥ c)", "relative_intensity": 4, "raman_active": true, "kinetic_energy": "Se 96%"}, {"frequency_cm-1": 188, "symmetry": "E (⊥ c)", "relative_intensity": 33, "raman_active": true, "kinetic_energy": "Se 87%", "motion": "stretches In–Se"}, {"frequency_cm-1": 189, "symmetry": "B1", "relative_intensity": null, "raman_active": true, "kinetic_energy": "Se 92%"}, {"frequency_cm-1": 195, "symmetry": "A1 (∥ c)", "relative_intensity": 56, "raman_active": true, "kinetic_energy": "Se 72%, In 28%", "motion": "stretches In–Se"}, {"frequency_cm-1": 200, "symmetry": "E (⊥ c)", "relative_intensity": 11, "raman_active": true, "kinetic_energy": "Se 57%, In 43%", "motion": "stretches In–Se"}, {"frequency_cm-1": 208, "symmetry": "B1", "relative_intensity": null, "raman_active": true, "kinetic_energy": "In 53%, Se 47%", "motion": "stretches In–Se"}, {"frequency_cm-1": 233, "symmetry": "E (⊥ c)", "relative_intensity": 51, "raman_active": true, "kinetic_energy": "Se 55%, In 45%", "motion": "stretches In–Se"}, {"frequency_cm-1": 244, "symmetry": "B1", "relative_intensity": null, "raman_active": true, "kinetic_energy": "Se 54%, In 46%", "motion": "stretches In–Se"}, {"frequency_cm-1": 247, "symmetry": "A1 (∥ c)", "relative_intensity": 17, "raman_active": true, "kinetic_energy": "In 62%, Se 38%", "motion": "stretches In–Se"}]}, "structure": {"cell": {"a": 7.512, "c": 11.767}, "sites": [["In", "8b", 0, 0.2358, 0], ["Se", "4a", 0, 0, 0.616], ["Se", "8b", 0, 0.2417, 0.2204]], "relaxed_in": "r²SCAN+rVV10", "starting_structure": "a calculated one from the Alexandria database"}, "ground_state": {"method": "r²SCAN+rVV10", "program": "dft", "energy_above_hull_meV_per_atom": 46, "magnetic_order": "none"}, "notes_on_the_results": {"notes": ["The Born charges, as means over directions and each element's atoms, are 2.53 for In and −1.68 for Se. A line's dipole needn't follow from the mean Born charges, since their principal values run from 1.75 to 3.67 for In and from −2.75 to −0.70 for Se.", "The remaining notes are on the crystal's structure and ground state.", "The crystal lies 46 meV per atom above another structure of this formula, one built by analogy with a form of In₂S₃, in space group I4_1/amd.", "Another structure of this formula, a measured one (COD 2106380) in space group P6_1, lies 42 meV per atom below the crystal."]}, "run_times": {"this_property": ["r²SCAN+rVV10 finite-difference Γ-point phonons with their ground state (10 atoms, 75 k-points): 72 s on 16 vCPUs (AMD EPYC).", "r²SCAN DFPT permittivity and Born charges with their ground state (10 atoms, 75 k-points, further k-points of its own for the field's response): 37 s on 16 vCPUs (AMD EPYC).", "Together these used 29 vCPU-minutes."]}}